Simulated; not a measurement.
{"series": "C adatoms on faces of Mo", "what_changes": "the face", "about": "These values are gathered from the members' own records, and the series may have further members that aren't given here. A pair of members is compared in the methods that have both. The methods disagree on it if two put it in opposite orders, each by more than any stated margin, and it's otherwise too close to tell if one is within that margin. Signs are counted likewise. A percentage is null where the mean size is within the margin. Agreement between methods doesn't show that they're right.", "quantities": [{"quantity": "barrier for hopping, in the easiest direction, in eV", "methods_and_checks": ["Plane-wave PAW in the DFT code. Sites and paths were searched on a learned potential that was corrected to each member's first method, and were converged in every semilocal one, while any hybrid's values are single points. A barrier for hopping is the highest saddle on the lowest route that was found from the adatom's lowest site to a copy of it, less that site's energy. On flat faces, mostly of metals, r²SCAN+rVV10's barriers have a median error of 26% against 87 measurements, which misses our mark of 20%."], "members": [{"member": "Mo(100)", "note": "Its own record lists a doubt.", "PBEsol": 1.851, "r²SCAN+rVV10": 1.771, "RPBE": 1.72}, {"member": "Mo(110)", "r²SCAN+rVV10": 1.1, "PBEsol": 1.189, "RPBE": 1.007}, {"member": "Mo(211)", "note": "Its own record lists a doubt.", "r²SCAN+rVV10": 1.02, "PBEsol": 1.077, "RPBE": 0.889}], "agreement": {"margin": 0.02, "all methods": {"on_each_member's_sign": {"agree": 3, "disagree": 0}, "on_each_pair's_order": {"agree": 3, "disagree": 0}}, "r²SCAN+rVV10 against PBEsol": {"on_each_member's_sign": {"agree": 3, "disagree": 0}, "on_each_pair's_order": {"agree": 3, "disagree": 0}, "mean_difference": -0.0753, "mean_absolute_difference_as_percent_of_the_mean_size": 5.5, "mean_absolute_difference_in_changes_between_members_as_percent_of_their_mean_size": 4.1}, "RPBE against PBEsol": {"on_each_member's_sign": {"agree": 3, "disagree": 0}, "on_each_pair's_order": {"agree": 3, "disagree": 0}, "mean_difference": -0.167, "mean_absolute_difference_as_percent_of_the_mean_size": 12.2, "mean_absolute_difference_in_changes_between_members_as_percent_of_their_mean_size": 7.4}}}, {"quantity": "barrier for hopping, in any other direction, in eV", "methods_and_checks": ["Plane-wave PAW in the DFT code. Sites and paths were searched on a learned potential that was corrected to each member's first method, and were converged in every semilocal one, while any hybrid's values are single points. A barrier for hopping is the highest saddle on the lowest route that was found from the adatom's lowest site to a copy of it, less that site's energy. On flat faces, mostly of metals, r²SCAN+rVV10's barriers have a median error of 26% against 87 measurements, which misses our mark of 20%."], "members": [{"member": "Mo(100)", "note": "Its own record lists a doubt.", "PBEsol": 1.874, "r²SCAN+rVV10": 1.788, "RPBE": 1.735}, {"member": "Mo(211)", "note": "Its own record lists a doubt.", "r²SCAN+rVV10": 1.024, "PBEsol": 1.144, "RPBE": 0.95}], "agreement": {"margin": 0.02, "all methods": {"on_each_member's_sign": {"agree": 2, "disagree": 0}, "on_each_pair's_order": {"agree": 1, "disagree": 0}}, "r²SCAN+rVV10 against PBEsol": {"on_each_member's_sign": {"agree": 2, "disagree": 0}, "on_each_pair's_order": {"agree": 1, "disagree": 0}, "mean_difference": -0.103, "mean_absolute_difference_as_percent_of_the_mean_size": 6.8, "mean_absolute_difference_in_changes_between_members_as_percent_of_their_mean_size": 4.7}, "RPBE against PBEsol": {"on_each_member's_sign": {"agree": 2, "disagree": 0}, "on_each_pair's_order": {"agree": 1, "disagree": 0}, "mean_difference": -0.166, "mean_absolute_difference_as_percent_of_the_mean_size": 11.0, "mean_absolute_difference_in_changes_between_members_as_percent_of_their_mean_size": 7.5}}}, {"quantity": "adsorption energy, in eV", "methods_and_checks": ["Plane-wave PAW in the DFT code. Sites and paths were searched on a learned potential that was corrected to each member's first method, and were converged in every semilocal one, while any hybrid's values are single points. An adsorption energy is from the clean slab and the free atom, and is negative where the atom binds. Against 26 measured adsorption energies of metal atoms, nearly all on metals, r²SCAN+rVV10's median error is 26% (0.53 eV; always guessing the measured median gives 15%), and it binds too strongly in 21. That misses our mark of 10%."], "members": [{"member": "Mo(100)", "note": "Its own record lists a doubt.", "PBEsol": -9.784, "r²SCAN+rVV10": -9.028, "RPBE": -8.642}, {"member": "Mo(110)", "r²SCAN+rVV10": -7.905, "PBEsol": -8.48, "RPBE": -7.511}, {"member": "Mo(211)", "note": "Its own record lists a doubt.", "r²SCAN+rVV10": -7.509, "PBEsol": -8.107, "RPBE": -7.13}], "agreement": {"margin": 0.02, "all methods": {"on_each_member's_sign": {"agree": 3, "disagree": 0}, "on_each_pair's_order": {"agree": 3, "disagree": 0}}, "r²SCAN+rVV10 against PBEsol": {"on_each_member's_sign": {"agree": 3, "disagree": 0}, "on_each_pair's_order": {"agree": 3, "disagree": 0}, "mean_difference": 0.643, "mean_absolute_difference_as_percent_of_the_mean_size": 7.3, "mean_absolute_difference_in_changes_between_members_as_percent_of_their_mean_size": 10.8}, "RPBE against PBEsol": {"on_each_member's_sign": {"agree": 3, "disagree": 0}, "on_each_pair's_order": {"agree": 3, "disagree": 0}, "mean_difference": 1.03, "mean_absolute_difference_as_percent_of_the_mean_size": 11.7, "mean_absolute_difference_in_changes_between_members_as_percent_of_their_mean_size": 10.3}}}]}